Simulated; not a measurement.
{"formula": "Rb3TbHo2O6", "space_group": "C2/m", "property": "relaxed structure and formation energy", "method": {"name": "r²SCAN", "program": "our DFT code", "known_error": "On compounds of trivalent lanthanides with 4f in the core in our tests, it missed measured volumes by 1.5% and five formation enthalpies by 0.1 eV per atom on average. Its competing phases and elements may have used any of our builds. Put on one zero, their energies agreed within 0.13 meV per atom in nine of ten, but about one magnetic run in fifty ended in another state."}, "notes": ["A learned potential took the relaxation's first steps, and DFT finished it. No distortion of lower symmetry was looked for, except any that an order of spins or orbitals brings, so the crystal may be unstable against one.", "The hull is built from a list of measured and predicted phases of these elements, in the same method. Most of those were relaxed by a learned potential and then loosely by DFT, which in a few left the potential's cell as it was.", "A label such as Rb1 counts that element's sites, in the structure's order.", "The formation energy is relative to bcc Rb, hcp Tb (taken without spin, though weak 5d moments would lower that metal by about 20 meV per atom in r²SCAN with 4f frozen), hcp Ho (taken without spin, though weak 5d moments would lower that metal by about 20 meV per atom in r²SCAN with 4f frozen) and O₂ molecules.", "Our list of phases has no other structure of this formula, so none was compared.", "Tb and Ho are calculated as trivalent, with their 4f electrons held in the core, so those moments and levels are left out. Their PAW files are pslibrary's, regenerated with an added f projector that was set by agreement with VASP.", "Holding 4f in the core leaves false steps in formation energy from one lanthanide to the next. In our tests against measurement, and relative to La₂O₃, the sesquioxides in plain r²SCAN are bound too weakly by 0.4 eV for each Pr, 0.25 for Nd and 0.1 for Sm, and too strongly by up to 0.1 for Tb to Er and 0.2 for Tm. Gd's and Lu's, with 4f in the valence, are 0.15 and 0.2 too weak on that scale. The steps are smaller in alloys. The energy above the hull mostly cancels these steps. A frozen 4f shell overstates the lanthanides' contraction. In our r²SCAN tests against measured cells, insulators' volumes were typically 2% too large with Pr or Nd and 1 to 2% too small with Dy to Tm, against 0.5% too large with Y, La or Lu. Tb's filled 4f level can really lie above the anions' bands, and narrow the gap greatly. Tb₂O₃'s measured optical gap is 3.8 eV (quoted by Gillen et al., arXiv:1208.0503), while in our test HSE06 gave 5.1 with Tb's 4f shell frozen.", "The gap in r²SCAN is usually too narrow, unless a real 4f level lies inside it."], "structure": {"cell": {"a": 6.012, "b": 10.413, "c": 6.807, "beta": 107.12}, "sites": [["Rb", "2a", 0, 0, 0], ["Rb", "4g", 0, 0.3332, 0], ["Tb", "2d", 0, 0.5, 0.5], ["Ho", "4h", 0, 0.1667, 0.5], ["O", "4i", 0.222, 0, 0.6755], ["O", "8j", 0.2267, 0.3318, 0.6755]], "relaxed_in": "r²SCAN", "before_relaxation": {"source": "a calculated one from the Alexandria database", "space_group": "C2/m", "cell": {"a": 6.073, "b": 10.518, "c": 6.866, "beta": 107.15}, "sites": [["Rb", "2a", 0, 0, 0], ["Rb", "4g", 0, 0.3331, 0], ["Tb", "2d", 0, 0.5, 0.5], ["Ho", "4h", 0, 0.1667, 0.5], ["O", "4i", 0.2223, 0, 0.675], ["O", "8j", 0.2264, 0.332, 0.675]]}}, "values": {"formation_energy_eV_per_atom": -2.981, "energy_above_hull_meV_per_atom": 2, "band_gap_eV": 4.09, "gap_is_direct": false, "least_direct_gap_eV": 4.18, "density_g_per_cm3": 6.86, "volume_Å3_per_atom": 16.97, "magnetic_order_without_4f_moments": "none", "dimensions_of_bonding": 3, "is_polar": false, "nearest_neighbours_Å": {"Ho–O": 2.3, "Tb–O": 2.32, "Rb–O": 2.9}, "neighbours": {"Rb1": "6 O (2 at 2.90 and 4 at 2.92 Å)", "Rb2": "6 O (2 at 2.90 and 4 at 2.92 Å)", "Tb": "6 O at 2.32 Å [TbO₆ octahedron, angles 82 to 98°]", "Ho": "6 O at 2.30 Å [HoO₆ octahedron, angles 82 to 97°]", "O1": "2 Ho at 2.30 Å, 1 Tb at 2.32 Å and 3 Rb (1 at 2.90 and 2 at 2.92 Å)", "O2": "2 Ho at 2.30 Å, 1 Tb at 2.32 Å and 3 Rb (1 at 2.90 and 2 at 2.92 Å)"}, "shortest_distances_of_other_pairs_Å": {"Rb–Rb": 3.47, "Ho–Ho": 3.47, "Tb–Ho": 3.47, "Rb–Ho": 3.82, "Rb–Tb": 3.82}, "lowest_mixture_of_other_formulas": [{"formula": "RbHoO2", "space_group": "P6_3/mmc", "share_of_atoms": 0.667, "formation_energy_eV_per_atom": -2.999, "structure_is_by_analogy": true}, {"formula": "RbTbO2", "space_group": "R-3m", "share_of_atoms": 0.333, "formation_energy_eV_per_atom": -2.951, "structure_is_by_analogy": true}], "energy_above_that_mixture_meV_per_atom": 2}, "notes_on_the_results": {"notes": ["Through its 6 O, Tb shares edges with 6 Ho. Through its 6 O, Ho shares edges with 3 Tb and 3 Ho. That count leaves out Rb.", "The RbHoO₂ in the mixture lies 2 meV per atom below a measured form, which is in space group R-3m (COD 1528049).", "No moments survive from a start with parallel spins.", "The band gap is indirect, from Γ to the zone-boundary point k = (0, 1, 0). The least direct gap lies at a point near k = (0.5, 0.41, −0.5). Here k is in the reciprocal axes of the conventional cell."]}, "run_times": {"relaxation_and_ground_state": ["The learned potential PET-OMat, first guess at the structure, which DFT may not use (12 atoms): 12 s on 4 vCPUs (AMD EPYC).", "Our DFT code, r²SCAN single point, 2 runs (12 atoms): 17 s (48 k-points, spin-polarised) and 19 s (180 k-points) on 4 vCPUs (Intel Xeon).", "Our DFT code, r²SCAN relaxation (12 atoms, 48 k-points, 6 steps): 18 s on 4 vCPUs (Intel Xeon).", "Our DFT code, r²SCAN single point with band energies, 2 runs (12 atoms, 48 k-points): 7 s (bands at 106 k-points) and 13 s (bands at 118 k-points) on 16 vCPUs (Intel Xeon).", "Our DFT code, r²SCAN single point with band energies (12 atoms, 48 k-points, bands at 51 k-points): 31 s on 4 vCPUs (Intel Xeon).", "Together these used 12 vCPU-minutes."]}}